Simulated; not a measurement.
{"formula": "Zn2Ga9Al", "space_group": "P4/mmm", "property": "plasma frequency and Fermi velocity", "method": {"name": "r²SCAN", "program": "The DFT code and BoltzTraP2 26.3.1", "known_error": "In our tests on 28 metals, its plasma frequencies missed the measured ones by 13% in the median and were mostly too high, most of all in the magnets Fe and FeSn, at 1.7 and 2.6 times the measured."}, "notes": ["The sums over the Fermi surface are at 300 K, without spin–orbit coupling. The plasma frequency is Drude's, unscreened. All electrons are taken to have one mean free path λ, which isn't calculated. Correlations that make electrons heavier are left out."], "caution": "Some of these results are doubtful; see the notes after them.", "values": {"plasma_frequency_eV": 11.14, "rms_fermi_velocity_1e5_m_per_s": 14.7, "resistivity_times_mean_free_path_1e-16_ohm_m2": 6.09, "lowest_plasma_frequency_eV": 10.74, "highest_plasma_frequency_eV": 11.91, "resistivity_times_mean_free_path_along_best_axis_1e-16_ohm_m2": 5.32, "resistivity_times_mean_free_path_along_worst_axis_1e-16_ohm_m2": 6.57}, "structure": {"cell": {"a": 5.105, "c": 8.042}, "sites": [["Zn", "2g", 0, 0, 0.3373], ["Ga", "1c", 0.5, 0.5, 0], ["Ga", "2e", 0, 0.5, 0.5], ["Ga", "2h", 0.5, 0.5, 0.3336], ["Ga", "4i", 0, 0.5, 0.168], ["Al", "1a", 0, 0, 0]], "relaxed_in": "r²SCAN", "starting_structure": "a calculated one from the Alexandria database"}, "ground_state": {"method": "r²SCAN", "program": "dft", "energy_above_hull_meV_per_atom": 151, "magnetic_order": "none"}, "notes_on_the_results": {"notes": ["The plasma frequency is 10.74 eV in the ab plane and 11.91 along c, with a root mean square of 11.14. On their own k-mesh, these sums have 0.38 states per eV and atom at the Fermi level.", "The resistivity times λ is 6.57 × 10⁻¹⁶ Ω m² in the ab plane and 5.32 along c, with a harmonic mean of 6.09.", "A check of the slopes at some points suggests that the interpolation makes the plasma frequency about 4% too low.", "The remaining notes are on the crystal's structure and ground state.", "The crystal's relaxation moved far from the starting structure."]}, "run_times": {"this_property": ["r²SCAN single point with band energies (12 atoms, 216 k-points, bands at 50 k-points): 32 s on 4 vCPUs (Intel Xeon).", "r²SCAN single point with band energies, 19 runs (12 atoms, 216 k-points): from 10 s (bands at 105 k-points) to 75 s (bands at 1,387 k-points) on 16 vCPUs, summing to 11 min.", "BoltzTraP2, band interpolation and Boltzmann transport, 5 runs (12 atoms): from 17 s (10 bands, 50 irreducible k-points) to 34 s (10 bands, 1,547 irreducible k-points) on 4 vCPUs (AMD EPYC), summing to 1.8 min.", "BoltzTraP2, band interpolation and Boltzmann transport, 2 runs (12 atoms, 10 bands): 97 s (4,161 irreducible k-points) and 13 min (11,583 irreducible k-points) on 32 vCPUs (AMD EPYC).", "Together these used 11 vCPU-hours."]}}